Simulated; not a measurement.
{"formula": "CrFe2SnC", "space_group": "C2/m", "property": "magnetic ground state among collinear orders", "method": {"name": "r²SCAN", "program": "dft", "known_error": "On metals of V to Ni other than oxides and halides in our tests, it told rightly whether a magnet has a net moment or is an antiferromagnet in 82 of 96, made strong magnets' net moments 14% too large on average, and gave moments to 13 of 22 that have no magnetic order. Its competing phases and elements may have used any of our builds. Put on one zero, their energies agreed within 0.13 meV per atom in nine of ten, but about one magnetic run in fifty ended in another state."}, "notes": ["The moments are spins alone, and a site's is that within a sphere whose radius is about 0.4 of its atom's shortest bond.", "The values with spin–orbit coupling rest on a further run, with no atom moved and the spins started along c. All the others leave it out.", "r²SCAN puts the magnetic metals Cr, Fe and Co too low in energy beside many of their compounds, so one that has been made can seem unstable, most of all where that element is among its competing phases. r²SCAN puts grey tin, the reference for Sn, about 0.1 eV per atom too far below white tin, the metal (against the real difference in Mehl et al., arXiv:2010.07168). So a metal's formation energy can be about 0.1 eV too high for each Sn atom, as our fit to measured intermetallics also finds, with a wide scatter. That changes its energy above the hull only where elemental Sn is a competing phase.", "Plain r²SCAN's moments in the antiferromagnetic metals that we tested were about right where the measured ones are large, but 1 to 2 μB too high where those are about 2 μB or less. Plain r²SCAN also gives moments, small or large, to many metals that have no magnetic order."], "caution": "Some of these results are doubtful; see the notes after them.", "values": {"magnetic_order": "antiferromagnetic", "kind_of_order_is_decided_in_this_method": true, "net_moment_μB_per_formula_unit": 0.0, "site_moments_μB": {"Cr": [2.25, -2.25], "Fe": [2.4, -2.4]}, "with_spin_orbit": {"sizes_of_spin_moments_μB": {"Cr": 2.25, "Fe": 2.4}}, "without_it_on_the_same_k_points": {"sizes_of_spin_moments_μB": {"Cr": 2.25, "Fe": 2.4}}, "list_of_orders": [{"order": "the ground state's order (spins opposed in half of the Fe–Fe pairs at 2.76 Å, half of the Cr–Fe pairs at 2.82 Å and all of the Cr–Cr pairs at 4.07 Å)", "energy_meV_per_magnetic_atom": -49}, {"order": "Cr opposed to Fe (spins opposed in none of the Fe–Fe pairs at 2.76 Å, all of the Cr–Fe pairs at 2.82 Å and none of the Cr–Cr pairs at 4.07 Å) (1.2 μB on Cr)", "energy_meV_per_magnetic_atom": -7.8}, {"order": "parallel spins", "energy_meV_per_magnetic_atom": 0}, {"order": "spins opposed in all of the Fe–Fe pairs at 2.76 Å, half of the Cr–Fe pairs at 2.82 Å and all of the Cr–Cr pairs at 4.07 Å", "energy_meV_per_magnetic_atom": 0.1}]}, "structure": {"cell": {"a": 5.719, "b": 5.438, "c": 4.095, "beta": 92.19}, "sites": [["Cr", "2a", 0, 0, 0], ["Fe", "4f", 0.25, 0.25, 0.5], ["Sn", "2b", 0, 0.5, 0], ["C", "2c", 0, 0, 0.5]], "relaxed_in": "r²SCAN", "starting_structure": "a calculated one from the Alexandria database"}, "ground_state": {"method": "r²SCAN", "program": "dft", "energy_above_hull_meV_per_atom": 130}, "notes_on_the_results": {"notes": ["By their coarse meshes of k-points, the list's energies can be several meV off.", "The crystal's relaxation began in space group P4/mmm with 5 atoms in the primitive cell, and didn't keep that symmetry.", "Spins are parallel out to 2.80 Å, and opposed in all of the Fe–Fe pairs at 2.86 Å and in all of the Cr–Fe pairs at 2.88 Å.", "This is the lowest state found from 15 collinear starts. The list's distances and energies, per Cr or Fe atom, are from rougher runs with fewer k-points, on the structure relaxed from parallel spins. With the two compared states relaxed and with the full k-points, this state lies 70 meV per Cr or Fe atom below parallel spins. The list leaves out further states, from +6.3 up."]}}